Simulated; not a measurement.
{"material": "amorphous Si₀.₈Nb₀.₂O₂.₁ on SiGe₃", "family": "amorphous insulators on silicon, germanium and other cubic channels", "design": {"channel": "SiGe3", "host": "Si", "guest": "Nb", "share": 0.2, "nitrogen": 0}, "what": "one periodic stack of amorphous Si₀.₈Nb₀.₂O₂.₁ and SiGe₃(001), with two interfaces", "formula": "Nb8Ge64O100Si56", "method": "A stack is periodic, with two abrupt interfaces on SiGe₃(001), and has no native oxide, interlayer, hydrogen or fixed charge. The insulator has just enough extra anions to take the electrons of the faces' cut bonds. The channel is an unstrained, ordered cell of eight atoms, and not a random alloy. The insulator was melted and quenched between the faces by the learned potential PET-MAD, with every mass set to 25 u, under restraints that keep the channel whole, its back bonds free of anions, the anions apart and the film unpolarised. Then r²SCAN relaxed it for up to about eight steps at one k-point, with the channel's inner planes held, and lined up the two sides by the potentials at their atoms. The insulator's edges are medians over 6 cells of the glass alone, which PET-MAD quenched and r²SCAN relaxed. They are from PBE0 with 1/ε∞ of exact exchange, in one snapshot of PET-MAD's zero-point and 300 K vibrations. The channel's edges are HSE06's at r²SCAN's lattice, with the valence edge raised as spin–orbit coupling raises r²SCAN's. The code is our DFT code, but for the channel's lattice and spin–orbit shift and the glass's ε∞, which are VASP's.", "check_against_measurements": {"summary": "This method failed its check, against internal photoemission from one group on 12 channels and photoemission from seven groups on silicon. Between channels, a change in the insulator's conduction edge over the channel's valence edge was 0.68 eV off (root mean square), where 0.5 was allowed and predicting no change gives 0.70. A change of insulator was 0.69 eV off for electrons, against 0.64, and 0.87 for holes, against 0.92. Without silica, both were about twice as far off as predicting no change. Against internal photoemission, the conduction edges of insulators other than silica lay 0.5 eV too low on silicon, on average, and 0.5 eV too high on germanium. Barriers for holes were 0.7 eV too high on average, and Al₂O₃'s and HfO₂'s on silicon 0.9 to 2.3 eV too high. Nine of the alloy channels weren't compared, SiGe among them. The channel's gap, which the barrier for electrons subtracts, is unchecked, as are the density, the permittivity and the bonds.", "properties": {}}, "caveats": ["The potential feels no long-range field, and it sets where the ions near the interface end up, and so the interface's dipole. Melting eight pairs again in r²SCAN moved their mean barriers by up to 0.7 eV, and the standard errors leave that out.", "A stack has a gap if r²SCAN gives it over 0.3 eV at its one k-point. The others are averaged in, and the mean is unsound if they are the majority.", "By our own rule, a cell is partly crystallised if its cations' strongest Bragg peak is over half a perfect crystal's. Glassy ones have 0.15 to 0.4 of it, and some lie between.", "The hybrid's gaps of these glasses can miss those of real films by about 2 eV either way. Silica's is 9.9 eV against a measured 8.9 (Afanas'ev and Stesmans, 2000)."], "this_stack": {"electron_barrier_ev": 1.344, "hole_barrier_ev": 5.368, "r2scan_gap_at_one_k_point_ev": 0.341}, "mean_of_all_stacks": {"electron_barrier_ev": 2.147, "hole_barrier_ev": 4.56, "percent_with_a_gap": 80.0}, "partly_crystallised": false, "strongest_bragg_peak_of_the_cations": 0.179, "mean_atom_of_the_channel_faces": {"bonds_to_insulator_anions": 2.188, "bonds_to_insulator_cations": 0.0, "bonds_along_the_face": 0.0, "share_with_under_four_bonds": 0.0}, "largest_force_left_ev_angstrom": 0.067, "quench_ps": 13.8, "structure_from_learned_potential": {"lattice_angstrom": [[11.229, 0.0, 0.0], [0.0, 11.229, 0.0], [0.0, 0.0, 31.263]], "sites_fractional": [["Ge", 0.014, 0.0301, 0.4367], ["Ge", 0.2435, 0.2425, 0.4481], ["Ge", 0.968, 0.4766, 0.4504], ["Ge", 0.2787, 0.7737, 0.4463], ["Ge", 0.4881, 0.9843, 0.4565], ["Ge", 0.7646, 0.2768, 0.4659], ["Ge", 0.5323, 0.5445, 0.4583], ["Ge", 0.7362, 0.7449, 0.4391], ["Ge", 0.3841, 0.1239, 0.4065], ["Ge", 0.3845, 0.6236, 0.4031], ["Ge", 0.8576, 0.1453, 0.3988], ["Ge", 0.8773, 0.6225, 0.4012], ["Si", 0.129, 0.3864, 0.4067], ["Si", 0.1331, 0.8779, 0.403], ["Si", 0.6324, 0.3842, 0.4102], ["Si", 0.6147, 0.8812, 0.4016], ["Si", 0.2545, 0.0028, 0.3602], ["Si", 0.2522, 0.5022, 0.3608], ["Si", 0.7476, 0.9979, 0.359], ["Si", 0.7493, 0.4956, 0.36], ["Ge", 0.0074, 0.2579, 0.3591], ["Ge", 0.006, 0.7529, 0.3597], ["Ge", 0.5093, 0.2571, 0.3633], ["Ge", 0.4993, 0.7525, 0.3576], ["Ge", 0.1264, 0.1236, 0.3143], ["Ge", 0.3736, 0.3764, 0.3143], ["Ge", 0.1264, 0.6236, 0.3143], ["Ge", 0.3736, 0.8764, 0.3143], ["Ge", 0.6264, 0.1236, 0.3143], ["Ge", 0.8736, 0.3764, 0.3143], ["Ge", 0.6264, 0.6236, 0.3143], ["Ge", 0.8736, 0.8764, 0.3143], ["Ge", 0.0014, 0.9986, 0.2684], ["Ge", 0.2486, 0.2514, 0.2684], ["Ge", 0.0014, 0.4986, 0.2684], ["Ge", 0.2486, 0.7514, 0.2684], ["Ge", 0.5014, 0.9986, 0.2684], ["Ge", 0.7486, 0.2514, 0.2684], ["Ge", 0.5014, 0.4986, 0.2684], ["Ge", 0.7486, 0.7514, 0.2684], ["Ge", 0.3736, 0.1236, 0.2235], ["Ge", 0.3736, 0.6236, 0.2235], ["Ge", 0.8736, 0.1236, 0.2235], ["Ge", 0.8736, 0.6236, 0.2235], ["Si", 0.1264, 0.3764, 0.2235], ["Si", 0.1264, 0.8764, 0.2235], ["Si", 0.6264, 0.3764, 0.2235], ["Si", 0.6264, 0.8764, 0.2235], ["Si", 0.2486, 0.9986, 0.1796], ["Si", 0.2486, 0.4986, 0.1796], ["Si", 0.7486, 0.9986, 0.1796], ["Si", 0.7486, 0.4986, 0.1796], ["Ge", 0.0014, 0.2514, 0.1796], ["Ge", 0.0014, 0.7514, 0.1796], ["Ge", 0.5014, 0.2514, 0.1796], ["Ge", 0.5014, 0.7514, 0.1796], ["Ge", 0.1264, 0.1236, 0.1347], ["Ge", 0.3736, 0.3764, 0.1347], ["Ge", 0.1264, 0.6236, 0.1347], ["Ge", 0.3736, 0.8764, 0.1347], ["Ge", 0.6264, 0.1236, 0.1347], ["Ge", 0.8736, 0.3764, 0.1347], ["Ge", 0.6264, 0.6236, 0.1347], ["Ge", 0.8736, 0.8764, 0.1347], ["Ge", 0.9959, 0.9976, 0.0889], ["Ge", 0.2489, 0.2528, 0.0871], ["Ge", 0.0061, 0.4946, 0.0851], ["Ge", 0.2431, 0.7558, 0.0892], ["Ge", 0.4957, 0.0018, 0.0919], ["Ge", 0.7456, 0.2581, 0.0878], ["Ge", 0.4933, 0.5038, 0.0878], ["Ge", 0.7578, 0.7469, 0.0898], ["Ge", 0.357, 0.1063, 0.0449], ["Ge", 0.3504, 0.6186, 0.0435], ["Ge", 0.8699, 0.1253, 0.0459], ["Ge", 0.8738, 0.6174, 0.0405], ["Si", 0.1364, 0.3747, 0.037], ["Si", 0.11, 0.8685, 0.0432], ["Si", 0.6185, 0.38, 0.0421], ["Si", 0.629, 0.8807, 0.0539], ["Si", 0.2045, 0.0087, 0.0007], ["Si", 0.214, 0.4816, 0.9758], ["Si", 0.7291, 0.0097, 0.0088], ["Si", 0.7073, 0.5388, 0.0022], ["Ge", 0.0112, 0.2278, 0.9995], ["Ge", 0.0246, 0.7128, 0.9917], ["Ge", 0.5107, 0.2138, 0.0068], ["Ge", 0.501, 0.7577, 0.0141], ["O", 0.3867, 0.807, 0.6365], ["Si", 0.9238, 0.0384, 0.8698], ["O", 0.1196, 0.5955, 0.8879], ["O", 0.5493, 0.4853, 0.748], ["Si", 0.6817, 0.622, 0.9171], ["Si", 0.3844, 0.3832, 0.5215], ["O", 0.2037, 0.7334, 0.7029], ["O", 0.1051, 0.3652, 0.7598], ["O", 0.435, 0.7766, 0.7476], ["Si", 0.9143, 0.1918, 0.6575], ["O", 0.8526, 0.1496, 0.8892], ["O", 0.7453, 0.5566, 0.5584], ["O", 0.9261, 0.0457, 0.6591], ["O", 0.9753, 0.7232, 0.8469], ["O", 0.8619, 0.9197, 0.8894], ["O", 0.5856, 0.4675, 0.6122], ["Si", 0.8408, 0.2746, 0.914], ["Si", 0.6516, 0.1639, 0.6343], ["O", 0.1269, 0.7822, 0.6328], ["O", 0.3602, 0.7203, 0.5644], ["O", 0.6347, 0.0998, 0.5884], ["O", 0.1593, 0.3866, 0.5983], ["O", 0.9891, 0.7408, 0.9363], ["Si", 0.1983, 0.4763, 0.8847], ["Si", 0.6193, 0.5496, 0.7871], ["O", 0.3689, 0.8876, 0.4702], ["Si", 0.7965, 0.4784, 0.8468], ["O", 0.54, 0.5951, 0.9158], ["O", 0.7906, 0.7589, 0.7022], ["O", 0.4395, 0.3282, 0.5653], ["O", 0.6289, 0.1033, 0.9879], ["O", 0.9646, 0.9988, 0.4947], ["O", 0.8455, 0.3789, 0.8792], ["Si", 0.6682, 0.0904, 0.7258], ["Si", 0.8378, 0.4618, 0.537], ["O", 0.6099, 0.6449, 0.0007], ["O", 0.4071, 0.0459, 0.7969], ["O", 0.5438, 0.2576, 0.6386], ["O", 0.1133, 0.5845, 0.7936], ["O", 0.1629, 0.9903, 0.8087], ["O", 0.3376, 0.7169, 0.9261], ["Si", 0.6675, 0.581, 0.6011], ["Si", 0.1193, 0.6687, 0.6665], ["O", 0.0032, 0.2316, 0.6202], ["Si", 0.3398, 0.6429, 0.5214], ["O", 0.3829, 0.2822, 0.7161], ["O", 0.926, 0.417, 0.5759], ["O", 0.9077, 0.5135, 0.8177], ["O", 0.4634, 0.6497, 0.4955], ["Nb", 0.5888, 0.1453, 0.918], ["O", 0.5427, 0.0349, 0.5075], ["O", 0.9286, 0.526, 0.5029], ["Nb", 0.4859, 0.323, 0.7528], ["Si", 0.4066, 0.155, 0.8317], ["O", 0.8038, 0.0829, 0.7429], ["O", 0.0171, 0.9921, 0.5748], ["Si", 0.8538, 0.7017, 0.6603], ["O", 0.0599, 0.247, 0.5416], ["O", 0.686, 0.4454, 0.8147], ["O", 0.3616, 0.9352, 0.8925], ["O", 0.1474, 0.8351, 0.8839], ["Si", 0.0352, 0.3277, 0.5839], ["O", 0.699, 0.2673, 0.9279], ["O", 0.4088, 0.9758, 0.6909], ["O", 0.2438, 0.933, 0.7375], ["O", 0.9644, 0.2492, 0.7021], ["O", 0.7084, 0.7617, 0.9247], ["Si", 0.1379, 0.0128, 0.7577], ["Si", 0.0572, 0.7244, 0.8903], ["O", 0.7646, 0.6081, 0.6388], ["O", 0.5149, 0.6154, 0.8152], ["O", 0.8035, 0.8716, 0.4664], ["O", 0.1316, 0.1249, 0.4658], ["Si", 0.1734, 0.4533, 0.792], ["O", 0.4784, 0.8541, 0.9673], ["O", 0.781, 0.2285, 0.6426], ["Si", 0.1, 0.2723, 0.7199], ["O", 0.9315, 0.2859, 0.9535], ["O", 0.7982, 0.8714, 0.7769], ["O", 0.5235, 0.1547, 0.8636], ["O", 0.3566, 0.5121, 0.9649], ["O", 0.6468, 0.9881, 0.9116], ["O", 0.2409, 0.0501, 0.5463], ["O", 0.743, 0.5299, 0.9515], ["Si", 0.8139, 0.9873, 0.4969], ["O", 0.934, 0.6926, 0.764], ["O", 0.7465, 0.592, 0.8726], ["O", 0.7059, 0.654, 0.7715], ["Si", 0.6081, 0.9978, 0.5524], ["Si", 0.224, 0.4143, 0.6435], ["Nb", 0.102, 0.089, 0.5296], ["Si", 0.7551, 0.896, 0.9231], ["O", 0.595, 0.981, 0.7478], ["O", 0.5227, 0.9009, 0.575], ["O", 0.1172, 0.1133, 0.9825], ["O", 0.4932, 0.4132, 0.4892], ["O", 0.1746, 0.4117, 0.9311], ["O", 0.7694, 0.1202, 0.4836], ["O", 0.9799, 0.6409, 0.675], ["O", 0.1712, 0.4022, 0.8413], ["Si", 0.3984, 0.5867, 0.9217], ["O", 0.9136, 0.3263, 0.4523], ["O", 0.3664, 0.411, 0.6388], ["O", 0.1638, 0.9885, 0.6546], ["O", 0.3101, 0.5043, 0.5328], ["O", 0.3073, 0.4919, 0.7759], ["O", 0.7446, 0.9527, 0.5409], ["Si", 0.8786, 0.9895, 0.7717], ["O", 0.3386, 0.5152, 0.8821], ["O", 0.2894, 0.1398, 0.8606], ["O", 0.7984, 0.9371, 0.9708], ["O", 0.6733, 0.6215, 0.4672], ["Nb", 0.0125, 0.9305, 0.6279], ["Nb", 0.2694, 0.8717, 0.6727], ["Si", 0.3623, 0.8565, 0.936], ["O", 0.1396, 0.6037, 0.9834], ["O", 0.4645, 0.2096, 0.9504], ["Nb", 0.4324, 0.9442, 0.7477], ["O", 0.1485, 0.1479, 0.7408], ["O", 0.5771, 0.6928, 0.5996], ["O", 0.0053, 0.962, 0.7482], ["O", 0.648, 0.0733, 0.6751], ["Nb", 0.2063, 0.9865, 0.8659], ["O", 0.2945, 0.2863, 0.4996], ["O", 0.9097, 0.0424, 0.8185], ["Si", 0.8042, 0.7441, 0.753], ["Si", 0.9834, 0.6316, 0.8067], ["O", 0.175, 0.3255, 0.6804], ["O", 0.7621, 0.351, 0.5173], ["Si", 0.4829, 0.3669, 0.6127], ["O", 0.8904, 0.8129, 0.6292], ["Nb", 0.3727, 0.6531, 0.7855], ["O", 0.4189, 0.2801, 0.8069], ["O", 0.2294, 0.6989, 0.4936], ["O", 0.0613, 0.0538, 0.8856], ["Si", 0.4641, 0.7796, 0.5927], ["O", 0.2956, 0.7397, 0.8206], ["O", 0.1865, 0.5491, 0.6549], ["O", 0.2555, 0.9237, 0.963], ["O", 0.6142, 0.215, 0.7436]]}, "structure_after_r2scan": {"lattice_angstrom": [[11.229, 0.0, 0.0], [0.0, 11.229, 0.0], [0.0, 0.0, 31.263]], "sites_fractional": [["Ge", 0.0085, 0.0278, 0.4352], ["Ge", 0.2378, 0.2414, 0.4467], ["Ge", 0.967, 0.4794, 0.4494], ["Ge", 0.2778, 0.7724, 0.445], ["Ge", 0.4866, 0.9823, 0.4547], ["Ge", 0.767, 0.2753, 0.4622], ["Ge", 0.528, 0.5378, 0.455], ["Ge", 0.7331, 0.745, 0.4375], ["Ge", 0.3828, 0.1257, 0.4068], ["Ge", 0.3827, 0.6234, 0.4024], ["Ge", 0.8545, 0.1421, 0.3984], ["Ge", 0.877, 0.6251, 0.4008], ["Si", 0.1275, 0.3865, 0.4058], ["Si", 0.1315, 0.8779, 0.4033], ["Si", 0.6327, 0.3863, 0.411], ["Si", 0.614, 0.8808, 0.4006], ["Si", 0.2544, 0.0027, 0.3599], ["Si", 0.252, 0.5023, 0.3599], ["Si", 0.7479, 0.9967, 0.3579], ["Si", 0.7493, 0.4963, 0.3597], ["Ge", 0.0057, 0.2557, 0.359], ["Ge", 0.0064, 0.7532, 0.359], ["Ge", 0.5103, 0.2588, 0.363], ["Ge", 0.498, 0.7521, 0.3569], ["Ge", 0.1264, 0.1236, 0.3143], ["Ge", 0.3736, 0.3764, 0.3143], ["Ge", 0.1264, 0.6236, 0.3143], ["Ge", 0.3736, 0.8764, 0.3143], ["Ge", 0.6264, 0.1236, 0.3143], ["Ge", 0.8736, 0.3764, 0.3143], ["Ge", 0.6264, 0.6236, 0.3143], ["Ge", 0.8736, 0.8764, 0.3143], ["Ge", 0.0014, 0.9986, 0.2684], ["Ge", 0.2486, 0.2514, 0.2684], ["Ge", 0.0014, 0.4986, 0.2684], ["Ge", 0.2486, 0.7514, 0.2684], ["Ge", 0.5014, 0.9986, 0.2684], ["Ge", 0.7486, 0.2514, 0.2684], ["Ge", 0.5014, 0.4986, 0.2684], ["Ge", 0.7486, 0.7514, 0.2684], ["Ge", 0.3736, 0.1236, 0.2235], ["Ge", 0.3736, 0.6236, 0.2235], ["Ge", 0.8736, 0.1236, 0.2235], ["Ge", 0.8736, 0.6236, 0.2235], ["Si", 0.1264, 0.3764, 0.2235], ["Si", 0.1264, 0.8764, 0.2235], ["Si", 0.6264, 0.3764, 0.2235], ["Si", 0.6264, 0.8764, 0.2235], ["Si", 0.2486, 0.9986, 0.1796], ["Si", 0.2486, 0.4986, 0.1796], ["Si", 0.7486, 0.9986, 0.1796], ["Si", 0.7486, 0.4986, 0.1796], ["Ge", 0.0014, 0.2514, 0.1796], ["Ge", 0.0014, 0.7514, 0.1796], ["Ge", 0.5014, 0.2514, 0.1796], ["Ge", 0.5014, 0.7514, 0.1796], ["Ge", 0.1264, 0.1236, 0.1347], ["Ge", 0.3736, 0.3764, 0.1347], ["Ge", 0.1264, 0.6236, 0.1347], ["Ge", 0.3736, 0.8764, 0.1347], ["Ge", 0.6264, 0.1236, 0.1347], ["Ge", 0.8736, 0.3764, 0.1347], ["Ge", 0.6264, 0.6236, 0.1347], ["Ge", 0.8736, 0.8764, 0.1347], ["Ge", 0.9968, 0.9962, 0.0891], ["Ge", 0.2497, 0.2513, 0.0865], ["Ge", 0.0053, 0.4946, 0.085], ["Ge", 0.2471, 0.7521, 0.0893], ["Ge", 0.4961, 0.0013, 0.0918], ["Ge", 0.7474, 0.2547, 0.0877], ["Ge", 0.4943, 0.5037, 0.0881], ["Ge", 0.7565, 0.748, 0.0899], ["Ge", 0.3583, 0.1039, 0.0431], ["Ge", 0.3467, 0.6104, 0.0432], ["Ge", 0.8691, 0.1195, 0.0447], ["Ge", 0.8709, 0.6179, 0.0402], ["Si", 0.1344, 0.3737, 0.0365], ["Si", 0.1124, 0.8657, 0.044], ["Si", 0.6195, 0.378, 0.0418], ["Si", 0.6247, 0.877, 0.0528], ["Si", 0.204, 0.0043, 0.0003], ["Si", 0.213, 0.4847, 0.9774], ["Si", 0.7272, 0.0037, 0.0079], ["Si", 0.704, 0.5387, 0.0021], ["Ge", 0.0119, 0.2236, 0.9992], ["Ge", 0.0215, 0.7136, 0.9919], ["Ge", 0.5121, 0.2127, 0.0056], ["Ge", 0.495, 0.7521, 0.0141], ["O", 0.3784, 0.8109, 0.6339], ["Si", 0.9067, 0.0342, 0.8703], ["O", 0.1133, 0.594, 0.8874], ["O", 0.5457, 0.4826, 0.7504], ["Si", 0.6791, 0.6121, 0.9162], ["Si", 0.3746, 0.3766, 0.5193], ["O", 0.1939, 0.7365, 0.7005], ["O", 0.1034, 0.3668, 0.7593], ["O", 0.4249, 0.7644, 0.7546], ["Si", 0.9082, 0.1865, 0.6588], ["O", 0.8259, 0.138, 0.892], ["O", 0.7372, 0.5576, 0.5566], ["O", 0.9256, 0.0412, 0.6588], ["O", 0.9739, 0.723, 0.8459], ["O", 0.8486, 0.9112, 0.8873], ["O", 0.5775, 0.4657, 0.6097], ["Si", 0.8362, 0.27, 0.9143], ["Si", 0.6423, 0.1576, 0.6351], ["O", 0.1204, 0.7796, 0.6293], ["O", 0.3564, 0.7151, 0.5629], ["O", 0.6297, 0.0927, 0.5893], ["O", 0.1454, 0.3887, 0.5984], ["O", 0.9813, 0.7395, 0.936], ["Si", 0.1914, 0.4741, 0.886], ["Si", 0.6252, 0.5424, 0.7881], ["O", 0.3713, 0.8824, 0.4691], ["Si", 0.8038, 0.4689, 0.8462], ["O", 0.5384, 0.5812, 0.9129], ["O", 0.7908, 0.7524, 0.7015], ["O", 0.437, 0.3228, 0.5623], ["O", 0.6334, 0.103, 0.9863], ["O", 0.9618, 0.9963, 0.4936], ["O", 0.8541, 0.3641, 0.876], ["Si", 0.6517, 0.0865, 0.727], ["Si", 0.8301, 0.4639, 0.5342], ["O", 0.6049, 0.6423, 0.9971], ["O", 0.3982, 0.0328, 0.8021], ["O", 0.5379, 0.2555, 0.6366], ["O", 0.1182, 0.585, 0.7931], ["O", 0.1542, 0.9944, 0.8114], ["O", 0.3392, 0.7124, 0.9246], ["Si", 0.6603, 0.5795, 0.5995], ["Si", 0.115, 0.6677, 0.6634], ["O", 0.9893, 0.2345, 0.6208], ["Si", 0.3383, 0.6357, 0.5201], ["O", 0.3759, 0.2925, 0.7152], ["O", 0.9153, 0.4163, 0.5738], ["O", 0.9139, 0.5108, 0.8174], ["O", 0.4638, 0.6374, 0.4957], ["Nb", 0.5955, 0.1441, 0.918], ["O", 0.5421, 0.0332, 0.506], ["O", 0.9225, 0.5306, 0.5015], ["Nb", 0.4737, 0.3237, 0.7548], ["Si", 0.4013, 0.1471, 0.835], ["O", 0.7896, 0.0783, 0.7422], ["O", 0.0134, 0.9913, 0.5736], ["Si", 0.8493, 0.6981, 0.6583], ["O", 0.0503, 0.2433, 0.5425], ["O", 0.6964, 0.4358, 0.8126], ["O", 0.3535, 0.9305, 0.8913], ["O", 0.1398, 0.8349, 0.8842], ["Si", 0.0228, 0.327, 0.5836], ["O", 0.6955, 0.2782, 0.9285], ["O", 0.4048, 0.9604, 0.6949], ["O", 0.2351, 0.9316, 0.7396], ["O", 0.9612, 0.2432, 0.7033], ["O", 0.6995, 0.7533, 0.9217], ["Si", 0.1318, 0.0144, 0.7603], ["Si", 0.051, 0.7228, 0.8907], ["O", 0.758, 0.6054, 0.6374], ["O", 0.5275, 0.6066, 0.8196], ["O", 0.7967, 0.8757, 0.4649], ["O", 0.1255, 0.1238, 0.4638], ["Si", 0.1712, 0.4498, 0.7935], ["O", 0.4708, 0.8525, 0.9677], ["O", 0.7719, 0.2187, 0.6462], ["Si", 0.0969, 0.2708, 0.7202], ["O", 0.934, 0.2746, 0.9512], ["O", 0.7946, 0.8667, 0.7756], ["O", 0.5228, 0.1525, 0.864], ["O", 0.3552, 0.5059, 0.9628], ["O", 0.6345, 0.9798, 0.9115], ["O", 0.2356, 0.0478, 0.5439], ["O", 0.7435, 0.5259, 0.9516], ["Si", 0.8102, 0.9886, 0.4964], ["O", 0.9367, 0.6899, 0.7631], ["O", 0.749, 0.5782, 0.8728], ["O", 0.7091, 0.6466, 0.7706], ["Si", 0.605, 0.9951, 0.5512], ["Si", 0.2168, 0.4125, 0.6424], ["Nb", 0.0975, 0.0892, 0.5273], ["Si", 0.7436, 0.8884, 0.9221], ["O", 0.5809, 0.9777, 0.7504], ["O", 0.5175, 0.8972, 0.5723], ["O", 0.1177, 0.1093, 0.9817], ["O", 0.4723, 0.4026, 0.4828], ["O", 0.1696, 0.4125, 0.9325], ["O", 0.7689, 0.1242, 0.4862], ["O", 0.9761, 0.6354, 0.6711], ["O", 0.161, 0.3996, 0.8425], ["Si", 0.3969, 0.5807, 0.9206], ["O", 0.9167, 0.3286, 0.4517], ["O", 0.358, 0.4041, 0.6353], ["O", 0.1606, 0.9865, 0.6533], ["O", 0.3043, 0.4987, 0.5325], ["O", 0.3098, 0.4804, 0.7799], ["O", 0.7417, 0.9511, 0.5403], ["Si", 0.8681, 0.9899, 0.7719], ["O", 0.332, 0.512, 0.8807], ["O", 0.2837, 0.1389, 0.8643], ["O", 0.7912, 0.9284, 0.9693], ["O", 0.6696, 0.6204, 0.4638], ["Nb", 0.0086, 0.9266, 0.6258], ["Nb", 0.2657, 0.8724, 0.6726], ["Si", 0.3579, 0.8527, 0.9352], ["O", 0.1368, 0.6077, 0.9805], ["O", 0.4674, 0.2041, 0.9486], ["Nb", 0.4208, 0.9315, 0.753], ["O", 0.1481, 0.1484, 0.7419], ["O", 0.5705, 0.6918, 0.5998], ["O", 0.9978, 0.9691, 0.7497], ["O", 0.6296, 0.0693, 0.6764], ["Nb", 0.1953, 0.9896, 0.8695], ["O", 0.2793, 0.2801, 0.4999], ["O", 0.8915, 0.0448, 0.819], ["Si", 0.8057, 0.7391, 0.7523], ["Si", 0.9867, 0.6307, 0.8064], ["O", 0.1679, 0.3241, 0.6796], ["O", 0.755, 0.3565, 0.5129], ["Si", 0.4768, 0.3629, 0.6099], ["O", 0.8838, 0.8114, 0.6279], ["Nb", 0.378, 0.6391, 0.7943], ["O", 0.4053, 0.2671, 0.8067], ["O", 0.2303, 0.693, 0.4917], ["O", 0.0434, 0.0536, 0.8858], ["Si", 0.458, 0.778, 0.591], ["O", 0.3032, 0.7236, 0.8302], ["O", 0.1881, 0.5492, 0.6549], ["O", 0.2475, 0.9213, 0.9603], ["O", 0.5986, 0.212, 0.7447]]}, "definitions": "The barrier for holes is the channel's valence edge less the insulator's, and that for electrons is the insulator's conduction edge less the channel's. By our own rule, the glass's valence edge passes over one filled level for every 20 anions, which in oxides usually puts it 0.2 to 0.7 eV under the highest, and with nitrogen can put it further. Its conduction edge passes over up to as many empty levels that are spread over fewer than ten atoms.", "run_times": ["r²SCAN and HSE06 on the channel's crystal in our DFT code (8 atoms): 227 s on 16 vCPUs (AMD EPYC).", "melt, quench and vibrations of the glass with PET-MAD, 6 runs (124 atoms): 2,899 to 3,081 s each on 4 vCPUs (AMD EPYC).", "r²SCAN relaxation of the glass in our DFT code, 6 runs (124 atoms): 140 to 520 s each on 16 vCPUs (AMD EPYC, Intel Xeon).", "levels of the glass in our DFT code, once with HSE06 and twice with dielectric-dependent PBE0, 6 runs (124 atoms): 265 to 949 s each on 16 vCPUs (AMD EPYC, Intel Xeon).", "melt and quench of the insulator on the channel with PET-MAD, 10 runs (228 atoms): 927 to 2,066 s each on 16 vCPUs (AMD EPYC).", "r²SCAN relaxation of the stack in our DFT code, 10 runs (228 atoms): 238 to 492 s each on 16 vCPUs (Intel Xeon)."]}